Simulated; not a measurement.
{"formula": "BaCa2Cu", "space_group": "Cmcm", "property": "electric field gradients and quadrupole couplings", "method": {"name": "r²SCAN", "program": "dft", "known_error": "In our tests on 74 crystals, 83 quadrupole couplings of various elements lay typically 10% from the measured ones, and within 25% four times in five, though small ones can be far off."}, "notes": ["The gradients are for atoms at rest. Vzz is the tensor's principal value of largest size. A coupling is the size of eQVzz/h, for the isotope's tabulated quadrupole moment Q (Stone, IAEA, INDC(NDS)-0833, 2021)."], "caution": "Some of these results are doubtful; see the notes after them.", "structure": {"cell": {"a": 4.147, "b": 13.318, "c": 10.957}, "sites": [["Ba", "4c", 0, 0.0898, 0.25], ["Ca", "8f", 0, 0.3557, 0.0736], ["Cu", "4c", 0, 0.7777, 0.25]], "relaxed_in": "r²SCAN", "starting_structure": "a calculated one from the Alexandria database"}, "values": {"sites": {"Ba": {"Vzz_1e21_V_per_m2": -5.44, "asymmetry": 0.91, "isotope": "137Ba", "quadrupole_coupling_size_MHz": 31.0, "highest_NQR_line_MHz": 17.5}, "Ca": {"Vzz_1e21_V_per_m2": 0.97, "asymmetry": 0.51, "isotope": "43Ca", "quadrupole_coupling_size_MHz": 0.959, "highest_NQR_line_MHz": 0.2}, "Cu": {"Vzz_1e21_V_per_m2": -2.62, "asymmetry": 0.82, "Vzz_axis": "along c", "isotope": "63Cu", "quadrupole_coupling_size_MHz": 13.9, "highest_NQR_line_MHz": 7.7}}}, "ground_state": {"method": "r²SCAN", "program": "dft", "energy_above_hull_meV_per_atom": 84, "magnetic_order": "none"}, "notes_on_the_results": {"notes": ["By Löwdin's projections, Cu's d orbitals hold 9.78 electrons, and dxy + dx²−y² − (dxz + dyz)/2 − dz² is 0.00, with z along the axis of Vzz. These counts move charge from anions to cations, so they compare only between sites with like neighbours, and to about 0.03 electron. A positive imbalance makes Vzz more positive, but uneven p orbitals, which aren't counted, often outweigh it.", "At Ba and Ca, a coarser mesh of k-points may change the gradient by up to a quarter, or by 0.04 × 10²¹ V/m² where it is small.", "Where the asymmetry is near 1, Vzz's sign and axis say little."]}, "run_times": {"this_property": ["r²SCAN single point with electric field gradients, 2 runs (8 atoms): 16 s (600 k-points) and 26 s (1,280 k-points) on 16 vCPUs (AMD EPYC).", "r²SCAN single point (8 atoms, 288 k-points): 36 s on 4 vCPUs (AMD EPYC).", "Together these used 14 vCPU-minutes."]}}